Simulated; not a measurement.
{"formula": "CsFeInCl6", "space_group": "C2", "property": "magnetic ground state among collinear orders", "method": {"name": "r²SCAN+U+rVV10 (U = 2.5 eV on Fe)", "program": "dft", "known_error": "On oxides and halides with a U in our tests, it told rightly whether a magnet has a net moment or is an antiferromagnet in 158 of 184, missed measured ordered moments by 0.3 μB on average, and gave an order to 10 of 11 that really have none. Its competing phases and elements may have used any of our builds. Put on one zero, their energies agreed within 0.13 meV per atom in nine of ten, but about one magnetic run in fifty ended in another state."}, "notes": ["The moments are spins alone, and a site's is that within a sphere whose radius is about 0.4 of its atom's shortest bond.", "A label such as Cl2 counts that element's sites, in the structure's order.", "The crystal's structure is within 0.1 Å of space group P312.", "In our tests on five chlorides and bromides, the gap in r²SCAN with a U was up to 1.5 eV too narrow.", "With a U, an order of the d orbitals can distort a crystal far more than it really does."], "caution": "Some of these results are doubtful; see the notes after them.", "values": {"magnetic_order": "ferromagnetic", "kind_of_order_is_decided_in_this_method": false, "net_moment_μB_per_formula_unit": 4.0, "magnetisation_T": 0.16, "site_moments_μB": {"Fe": 3.62, "Cl2": 0.03, "Cl1": 0.03}, "list_of_orders": [{"order": "spins opposed in half of the Fe–Fe pairs at 6.48 Å and none at 7.77 Å", "energy_meV_per_magnetic_atom": -0.2}, {"order": "spins opposed in half of the Fe–Fe pairs at 6.48 Å and all at 7.77 Å", "energy_meV_per_magnetic_atom": -0.2}, {"order": "spins opposed in all of the Fe–Fe pairs at 6.48 Å and all at 7.77 Å", "energy_meV_per_magnetic_atom": -0.1}, {"order": "spins opposed in all of the Fe–Fe pairs at 6.48 Å and none at 7.77 Å", "energy_meV_per_magnetic_atom": -0.1}, {"order": "parallel spins", "energy_meV_per_magnetic_atom": 0}]}, "structure": {"cell": {"a": 6.496, "b": 11.216, "c": 7.772, "beta": 90.31}, "sites": [["Cs", "2a", 0, 0, 0], ["Fe", "2b", 0, 0.6681, 0.5], ["In", "2b", 0, 0.3323, 0.5], ["Cl", "4c", 0.1322, 0.5027, 0.6834], ["Cl", "4c", 0.1803, 0.8156, 0.6832], ["Cl", "4c", 0.1881, 0.1847, 0.6872]], "relaxed_in": "r²SCAN+U+rVV10 (U = 2.5 eV on Fe)", "starting_structure": "a calculated one from the Alexandria database"}, "ground_state": {"method": "r²SCAN+U+rVV10", "program": "dft", "energy_above_hull_meV_per_atom": 31}, "notes_on_the_results": {"notes": ["By their coarse meshes of k-points, the list's energies can be several meV off.", "The lowest orders that were compared lie within 1 meV per magnetic atom of each other, so in this method the crystal would order only below about 10 K, if at all, unless other pairs of spins couple more strongly.", "The crystal's relaxation began in space group P312 with 9 atoms in the primitive cell, and didn't keep that symmetry.", "The magnetic order is undecided, since the lowest states are too close to rank with confidence. One of them has opposed spins and no net moment, and the values are for another.", "No state is clearly lower than this one, of those found from seven collinear starts. The list's distances and energies, per Fe, are from rougher runs with fewer k-points, on the structure relaxed from parallel spins. With the full k-points, and relaxed only where that promised a gain, the best other state lies 0.2 meV per Fe lower. That is so slight that parallel spins are shown by convention. The gap depends on the order: in r²SCAN+U+rVV10 and on the same k-points, another state, with opposed spins and no net moment, has a gap that is 0.07 eV wider. The list leaves out further states, from 0.0 up.", "The electrons with a U may settle in several states, and this is the lowest that a search found in this cell. The orbitals with a U have less symmetry than the starting structure, and the atoms were free to follow. A run that starts from free atoms' orbitals, with high parallel spins, ends instead in another insulating state. That lies 2 meV per atom above the lowest state that a search of the orbitals finds, with both on a starting guess that a learned potential had relaxed and DFT hadn't."]}}